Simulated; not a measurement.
{"fragment": "CH3C(CH3)OH", "formula": "C3H7O", "face": "Mo(110)", "about": "Part of a network of reactions for the thermal atomic layer deposition of Mo on itself. The slab was cut from the crystal at rev-vdW-DF2's lattice (a = 3.149 Å), and is 6.7 Å thick, with its lowest 50% of atoms held. In rev-vdW-DF2's tests of this slab with Cl, CO and an adatom, a finer k-mesh than the energies' moved an energy of adsorption by up to 0.03 eV (1.5%), a wider cell (where the site was the same) by 0.02 eV (0.8%), and more held layers by 0.02 eV (0.9%), where the percentages are of those energies' mean size. ", "method": "Plane-wave PAW DFT. rev-vdW-DF2 made the structures and vibrations, from starts that learned potentials proposed, and r²SCAN+rVV10, optB88-vdW and RPBE are single points on those structures. optB88-vdW is close kin to rev-vdW-DF2, so their agreement shows little, and RPBE has no dispersion, so it binds large fragments too weakly. A star marks what is adsorbed. Each fragment is alone in its cell on a clean face, where a film that grows is crowded and rough. Energies are electronic, with no zero-point energy unless they say so. The slab is Mo64, with its lowest 32 atoms held, in a cell of 1.12 nm² by 25 Å, with a dipole correction. Its k-mesh is 2×2 shifted for structures and 3×3 for energies, which are extrapolated from a Gaussian smearing of 0.2 eV. Each energy had a search for lower electronic states. rev-vdW-DF2's also tested for a magnet, and the other methods have spin only where it found one. Free molecules and solids were relaxed in rev-vdW-DF2 too, in cells and meshes of their own, and each method has one cutoff for them and the slab. Atoms count as bonded within 1.22 times the sum of their covalent radii plus 0.1 Å, and hollows of different stacking aren't told apart. Wavenumbers are with the slab held still, so by the reduced mass the stretch of a bond to one of its atoms is too low, by up to about half where that atom is much the lighter.", "search": "The learned potential PET-MAD relaxed 112 starts, which were made by docking it at random sites. It then tried 64 changes to the lowest. Another learned potential relaxed 144 more starts. DFT relaxed 5 of the proposed structures.", "known_errors": ["Against 9 binding energies of H, O and small molecules on Ru, Rh and Ir, derived from measurements, the mean absolute error was 0.33 eV (29% of the mean size) in rev-vdW-DF2, 0.49 (43%) in r²SCAN+rVV10, 0.33 (29%) in optB88-vdW and 0.29 (25%) in RPBE. In rev-vdW-DF2, all of them were too strong. RPBE's error is mostly that of NH₃ and two alkanes, which it binds too weakly or not at all. In rev-vdW-DF2, 7 differences between them of over 0.2 eV (0.61 on average) were 25% off, and 100% had the right sign. So rev-vdW-DF2 missed our pass mark (0.2 eV and 25%, with differences under 50% off and 85% right in sign). Trends between faces are barely tested. No measured case had a halogen, a precursor or a large ligand, or was on Mo or a compound.", "A random 75 early fragments were searched again, about three times as hard and from another seed. In rev-vdW-DF2 that found a state over 0.1 eV lower (3% of a mean formation energy) in 6 of them, by at most 0.8 eV. The larger ones among them had had about 50 to 65 starts on PET-MAD, where later ones have 112."], "first_starts_that_became_something_else_on_PET-MAD": {"CH3C(CH2)OH* + H*": 5}, "formation_energy_eV": {"reaction": "3 CH4(g) + H2O(g) → CH3C(CH3)OH* + 3.5 H2(g)", "rev-vdW-DF2": 1.61, "r²SCAN+rVV10": 1.73, "optB88-vdW": 1.55, "RPBE": 3.22, "range": "1.67 eV, 82% of their mean size (0.18 eV without RPBE)", "signs": "agree"}, "in_rev-vdW-DF2": {"bonded": "C to 1 Mo; O to 2 Mo", "bonds_to_the_slab_Å": {"C5–Mo(s)": [2.27], "O10–Mo(s)": [2.27, 2.37]}, "own_bonds_Å": {"C1–C5": 1.52, "C5–C6": 1.52, "C5–O10": 1.54}, "bader_charge_e": -0.52, "bader_charges_e": {"C1": 0.0, "C5": 0.05, "C6": 0.01, "O10": -1.09}, "work_function_eV": {"clean": 4.84, "with_it": 4.06}, "d_band_centre_of_the_bonded_atoms_when_clean_eV": -0.21, "largest_move_of_a_slab_atom_Å": 0.1, "wavenumbers_cm-1": "69 109 140 183 209 253 285 316 393 412 504 565 618 862 889 965 1005 1071 1132 1153 1328 1346 1376 1410 1420 1439 2736 2845 2858 2940 3007 3018 3405", "poses_and_their_eV_above_it_on_the_structures_mesh": [["C to 1 Mo; O to 2 Mo", 0.0], ["C to 1 Mo; H to 1 Mo; O to 1 Mo", 0.01], ["H to 1 Mo; C to 1 Mo; O to 1 Mo", 0.01], ["C to 1 Mo; O to 1 Mo", 0.04], ["C to 1 Mo (×2); H to 1 Mo; O to 1 Mo", 0.09]], "structure_Å": "C1 0.00 0.00 2.89; H2 0.15 0.58 3.83; H3 -0.02 -1.07 3.15; H4 0.92 0.19 2.28; C5 -1.28 0.39 2.19; C6 -2.46 0.26 3.13; H7 -2.62 -0.80 3.37; H8 -3.40 0.64 2.68; H9 -2.28 0.80 4.09; O10 -1.16 1.89 1.85; H11 -1.21 2.48 2.63; Mo(s) -1.53 -0.37 0.07; Mo(s) -2.49 2.31 0.05; Mo(s) 0.30 2.22 0.01"}, "run_times": ["a search for a fragment's poses with the learned potential PET-MAD (75 atoms): 401 s on 16 vCPUs (AMD EPYC).", "relaxations with a learned potential, and not DFT (75 atoms): 15 s on one shared H100.", "rev-vdW-DF2 relaxation of a slab, 6 runs (64 to 75 atoms): 29 to 279 s each on 16 vCPUs (AMD EPYC).", "rev-vdW-DF2 single point on a slab, with a search for lower electronic states, 4 runs (64 to 75 atoms): 20 to 418 s each on 16 vCPUs (AMD EPYC).", "r²SCAN+rVV10 single point on a slab, with a search for lower electronic states, 2 runs (64 to 75 atoms): 166 to 187 s each on 16 vCPUs (AMD EPYC).", "optB88-vdW single point on a slab, with a search for lower electronic states, 2 runs (64 to 75 atoms): 41 to 78 s each on 16 vCPUs (AMD EPYC).", "RPBE single point on a slab, with a search for lower electronic states, 2 runs (64 to 75 atoms): 45 to 48 s each on 16 vCPUs (AMD EPYC).", "rev-vdW-DF2 force constants of an adsorbate by finite differences in the DFT code, 2 runs (75 atoms): 571 to 740 s each on 16 vCPUs (AMD EPYC)."]}